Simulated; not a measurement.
{"formula": "K2AgCl2F2", "space_group": "Cmce", "property": "electric field gradients and quadrupole couplings", "method": {"name": "r²SCAN", "program": "dft", "known_error": "In our tests on 74 crystals, none a known magnet or with a U, 83 quadrupole couplings lay typically 10% from the measured ones, but small ones can be far off, and in four salts with nearly degenerate d orbitals Fe's Mössbauer splittings were mostly 1.6 to 3 times too large."}, "notes": ["The gradients are for atoms at rest. Vzz is the tensor's principal value of largest size. A coupling is the size of eQVzz/h, for the isotope's tabulated quadrupole moment Q (Stone, IAEA, INDC(NDS)-0833, 2021).", "The gradients are those of the magnetic state, whose order, uneven filling of the orbitals or slight distortion can give a site a gradient or an asymmetry that the structure's symmetry forbids. Where it makes a site's atoms differ, the largest is given. An NQR line leaves out the hyperfine field of that order, which would split it.", "The remaining notes are on the crystal's structure and ground state.", "r²SCAN can choose the wrong magnetic order, or give one to a crystal that really has none."], "caution": "The crystal's structure or ground state is in some doubt; see the notes after the results.", "values": {"sites": {"K": {"Vzz_1e21_V_per_m2": -0.87, "asymmetry": 0.28, "isotope": "39K", "quadrupole_coupling_size_MHz": 1.27, "highest_NQR_line_MHz": 0.643}, "Ag": {"Vzz_1e21_V_per_m2": -9.21, "asymmetry": 0.23}, "Cl": {"Vzz_1e21_V_per_m2": 12.2, "asymmetry": 0.04, "Vzz_axis": "along a (towards a neighbouring Ag)", "isotope": "35Cl", "quadrupole_coupling_size_MHz": 24.2, "highest_NQR_line_MHz": 12.1}, "F": {"Vzz_1e21_V_per_m2": 12.0, "asymmetry": 0.16}}}, "structure": {"cell": {"a": 15.089, "b": 6.397, "c": 6.374}, "sites": [["K", "8d", 0.3772, 0, 0], ["Ag", "4a", 0, 0, 0], ["Cl", "8d", 0.1641, 0, 0], ["F", "8f", 0, 0.2126, 0.2539]], "relaxed_in": "r²SCAN", "starting_structure": "a calculated one, made by putting other elements into a structure from the Materials Project or the Crystallography Open Database and relaxing it with the learned potential PET-OMat"}, "ground_state": {"method": "r²SCAN", "program": "dft", "energy_above_hull_meV_per_atom": 0, "magnetic_order": "antiferromagnetic", "kind_of_order_is_decided_in_this_method": false}, "notes_on_the_results": {"notes": ["By Löwdin's projections, Cl's p orbital along the axis of Vzz holds 1.75 electrons, and the two across it 1.95 each on average. These counts move charge from anions to cations, so they compare only between sites with like neighbours, and to about 0.03 electron. In our tests such counts followed large changes of a gradient, but not always those of about 10%.", "The remaining notes are on the crystal's structure and ground state.", "The magnetic order is undecided, since the lowest states are too close to rank with confidence.", "The gap depends on the order: in r²SCAN and on the same k-points, another state, with a net moment of 1.0 μB per formula unit, has a gap that is 0.07 eV narrower.", "Without a U, the gap in r²SCAN of a compound with moments on an open d shell can be several times too narrow."]}, "run_times": {"this_property": ["r²SCAN single point with electric field gradients (28 atoms, 64 k-points, spin-polarised): 37 s on 16 vCPUs (Intel Xeon).", "r²SCAN single point (28 atoms, 64 k-points, spin-polarised): 33 s on 16 vCPUs (Intel Xeon).", "Together these used 19 vCPU-minutes."]}}